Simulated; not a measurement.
{"formula": "KBiP2S6", "space_group": "P2_1", "property": "band gap under pressure", "method": {"name": "r²SCAN, from cells of slightly less and more volume with the shape and atoms relaxed, at 0 K", "program": "dft", "known_error": "In our tests of r²SCAN on nine mostly stiff crystals without moments, the gap's dE/d ln V was on average 1.0 eV from the measured one and its dE/dP 7 meV per GPa, though a soft crystal's error per GPa can be many times that."}, "notes": ["The slopes leave out spin–orbit coupling, which can change them.", "The remaining notes are on the crystal's structure and ground state.", "Without spin–orbit coupling, the gap in r²SCAN of a compound of Pb, Bi or Po can be far wider than the real one, as it is in PbTe and Bi₂Te₃.", "With spin–orbit coupling a gap in r²SCAN is usually too narrow, so it needn't be nearer the real one than the gap without."], "caution": "Some of these results are doubtful; see the notes after them.", "structure": {"cell": {"a": 6.689, "b": 7.558, "c": 9.932, "beta": 92.1}, "sites": [["K", "2a", 0.1976, 0, 0.0026], ["Bi", "2a", 0.2929, 0.7396, 0.4847], ["P", "2a", 0.1873, 0.2886, 0.328], ["P", "2a", 0.2982, 0.511, 0.201], ["S", "2a", 0.0738, 0.7029, 0.7523], ["S", "2a", 0.0905, 0.702, 0.2289], ["S", "2a", 0.155, 0.4019, 0.5153], ["S", "2a", 0.3272, 0.4268, 0.0154], ["S", "2a", 0.4071, 0.0998, 0.3288], ["S", "2a", 0.4489, 0.0887, 0.6903]], "relaxed_in": "r²SCAN", "starting_structure": "a measured one from the Crystallography Open Database"}, "values": {"gap_slope_with_pressure_meV_per_GPa": -9.2, "gap_slope_with_log_volume_eV": 0.14, "least_direct_gap_slope_with_log_volume_eV": -0.04, "hydrostatic_bulk_modulus_GPa": 15.2}, "ground_state": {"method": "r²SCAN", "program": "dft", "energy_above_hull_meV_per_atom": 0, "band_gap_eV": 2.53, "band_gap_with_spin_orbit_eV": 1.83, "magnetic_order": "none"}, "notes_on_the_results": {"notes": ["With 2% less and more volume (steps of 0.02 in ln V), and the shape and atoms relaxed, the pressure changes by +0.33 and −0.28 GPa, which is a bulk modulus of 15.2 GPa. Each 1% of volume changes a by 0.21%, b by 0.58% and c by 0.22%, and the angles too.", "The r²SCAN gap changes by +1 meV when squeezed and by +6 meV when stretched, so dE/d ln V is 0.14 eV and dE/dP is −9.2 meV per GPa. The two sides differ, so that slope is rough.", "The least direct gap changes by +2 meV when squeezed and by +1 meV when stretched, so its dE/d ln V is −0.04 eV and its dE/dP is 2.7 meV per GPa. The two sides differ, so that slope is rough.", "A slope of under 1 eV in the volume is within the method's error, so even its sign is unsure."]}, "run_times": {"this_property": ["r²SCAN relaxation in a fixed cell, 9 runs (20 atoms, 80 k-points): from 21 s (4 steps) to 76 s (8 steps) on 16 vCPUs (AMD EPYC), summing to 7.5 min.", "r²SCAN single point with band energies, 3 runs (20 atoms, 24 k-points, bands at 44 k-points): 17 to 18 s each on 16 vCPUs (AMD EPYC), summing to 53 s.", "Together these used 2.2 vCPU-hours."]}}